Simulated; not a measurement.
{"formula": "Ti3O", "space_group": "P312", "property": "Raman spectrum", "method": {"name": "harmonic modes at Γ, from force constants by perturbation theory in r²SCAN", "program": "The DFT code, with our own scripts for the modes and their symmetries", "known_error": "In our tests on 8 metals, half of 23 measured Raman lines were met within 2.1%, but three were 13 to 15% off."}, "notes": ["Only a few kinds of bond are examined in naming a mode's motion, so it may also stretch others.", "The lines' areas aren't calculated.", "The k-points can move a metal's low modes far: in our tests a denser mesh raised one by half in one metal, and made a large imaginary one real in another.", "The remaining notes are on the crystal's structure and ground state.", "A real form can lie above another if it is made at high pressure or temperature. DFT can also misrank two forms, as r²SCAN puts rutile above anatase, and hcp Co above bcc."], "caution": "Some of these results are doubtful; see the notes after them.", "structure": {"cell": {"a": 5.131, "c": 14.221}, "sites": [["Ti", "6l", 0.0066, 0.3339, 0.9117], ["Ti", "6l", 0.3334, 0.0052, 0.5787], ["Ti", "6l", 0.3338, 0.0062, 0.2447], ["O", "1a", 0, 0, 0], ["O", "1c", "1/3", "2/3", 0], ["O", "2g", 0, 0, 0.3332], ["O", "2i", "2/3", "1/3", 0.3331]], "relaxed_in": "r²SCAN", "starting_structure": "a calculated one from the Materials Project"}, "values": {"lines_allowed_by_symmetry": 34, "strongest_line_cm-1": null, "strongest_line_percent_of_area": null, "strongest_line_efficiency_1e-9_per_cm_per_sr": null, "total_efficiency_1e-9_per_cm_per_sr": null, "lines": [{"frequency_cm-1": 97, "symmetry": "E", "kinetic_energy_and_motion": "Ti 91%"}, {"frequency_cm-1": 101, "symmetry": "E", "kinetic_energy_and_motion": "Ti 92%"}, {"frequency_cm-1": 148, "symmetry": "E", "kinetic_energy_and_motion": "Ti 99%"}, {"frequency_cm-1": 153, "symmetry": "E", "kinetic_energy_and_motion": "Ti 99%"}, {"frequency_cm-1": 170, "symmetry": "E", "kinetic_energy_and_motion": "Ti 98%"}, {"frequency_cm-1": 181, "symmetry": "A1", "kinetic_energy_and_motion": "Ti 93%"}, {"frequency_cm-1": 203, "symmetry": "E", "kinetic_energy_and_motion": "Ti 92%"}, {"frequency_cm-1": 204, "symmetry": "E", "kinetic_energy_and_motion": "Ti 99%"}, {"frequency_cm-1": 211, "symmetry": "E", "kinetic_energy_and_motion": "Ti 95%"}, {"frequency_cm-1": 214, "symmetry": "E", "kinetic_energy_and_motion": "Ti 96%"}, {"frequency_cm-1": 219, "symmetry": "E", "kinetic_energy_and_motion": "Ti 98%"}, {"frequency_cm-1": 221, "symmetry": "E", "kinetic_energy_and_motion": "Ti 98%"}, {"frequency_cm-1": 267, "symmetry": "E", "kinetic_energy_and_motion": "Ti 99%"}, {"frequency_cm-1": 271, "symmetry": "A1", "kinetic_energy_and_motion": "Ti 100%"}, {"frequency_cm-1": 278, "symmetry": "E", "kinetic_energy_and_motion": "Ti 97%"}, {"frequency_cm-1": 280, "symmetry": "A1", "kinetic_energy_and_motion": "Ti 97%"}, {"frequency_cm-1": 283, "symmetry": "E", "kinetic_energy_and_motion": "Ti 93%"}, {"frequency_cm-1": 288, "symmetry": "E", "kinetic_energy_and_motion": "Ti 94%"}, {"frequency_cm-1": 289, "symmetry": "A1", "kinetic_energy_and_motion": "Ti 97%"}, {"frequency_cm-1": 290, "symmetry": "E", "kinetic_energy_and_motion": "Ti 95%"}, {"frequency_cm-1": 291, "symmetry": "E", "kinetic_energy_and_motion": "Ti 94%"}, {"frequency_cm-1": 307, "symmetry": "A1", "kinetic_energy_and_motion": "Ti 98%"}, {"frequency_cm-1": 317, "symmetry": "A1", "kinetic_energy_and_motion": "Ti 100%"}, {"frequency_cm-1": 327, "symmetry": "A1", "kinetic_energy_and_motion": "Ti 94%"}, {"frequency_cm-1": 371, "symmetry": "A1", "kinetic_energy_and_motion": "Ti 100%"}, {"frequency_cm-1": 376, "symmetry": "A1", "kinetic_energy_and_motion": "Ti 100%"}, {"frequency_cm-1": 452, "symmetry": "E", "kinetic_energy_and_motion": "O 85%, Ti 15%; stretches Ti–O"}, {"frequency_cm-1": 453, "symmetry": "E", "kinetic_energy_and_motion": "O 85%, Ti 15%; stretches Ti–O"}, {"frequency_cm-1": 457, "symmetry": "A1", "kinetic_energy_and_motion": "O 92%; stretches Ti–O"}, {"frequency_cm-1": 457, "symmetry": "E", "kinetic_energy_and_motion": "O 85%; stretches Ti–O"}, {"frequency_cm-1": 466, "symmetry": "E", "kinetic_energy_and_motion": "O 88%; stretches Ti–O"}, {"frequency_cm-1": 467, "symmetry": "E", "kinetic_energy_and_motion": "O 88%; stretches Ti–O"}, {"frequency_cm-1": 470, "symmetry": "E", "kinetic_energy_and_motion": "O 88%; stretches Ti–O"}, {"frequency_cm-1": 492, "symmetry": "A1", "kinetic_energy_and_motion": "O 86%; stretches Ti–O"}], "optical_modes_by_where_symmetry_allows_them": {"Raman": "11A1", "infrared": "12A2", "Raman and infrared": "23E"}}, "ground_state": {"method": "r²SCAN", "program": "dft", "energy_above_hull_meV_per_atom": 10, "magnetic_order": "none"}, "notes_on_the_results": {"notes": ["In r²SCAN the crystal has no gap, so any laser would be in resonance.", "A separate calculation of its harmonic spectrum, by frozen waves, found no imaginary mode at its own wavevectors.", "The remaining notes are on the crystal's structure and ground state.", "The crystal lies 10 meV per atom above another structure of this formula, one from our own calculations in space group Cmmm."]}, "run_times": {"this_property": ["r²SCAN DFPT Γ-point phonons with their ground state (24 atoms, 324 k-points): 2.0 h on 16 vCPUs (AMD EPYC)."]}}